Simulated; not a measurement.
{"formula": "CaBiRuO6", "space_group": "P-31c", "property": "electric field gradients and quadrupole couplings", "method": {"name": "r²SCAN", "program": "dft", "known_error": "In our tests on 74 crystals, none a known magnet or with a U, 83 quadrupole couplings lay typically 10% from the measured ones, but small ones can be far off, and in four salts with nearly degenerate d orbitals Fe's Mössbauer splittings were mostly 1.6 to 3 times too large."}, "notes": ["The gradients are for atoms at rest. Vzz is the tensor's principal value of largest size. A coupling is the size of eQVzz/h, for the isotope's tabulated quadrupole moment Q (Stone, IAEA, INDC(NDS)-0833, 2021, and for Bi arXiv:2503.19488). The gradients are calculated with harder PAW data than usual, which can change the gradients at elements other than Bi by about a tenth.", "Spin–orbit coupling is left out, which can move the gradients at and beside Bi. In our tests it moved some heavy elements' by next to nothing, and Bi's in Bi₂Se₃ by over half.", "The remaining notes are on the crystal's structure and ground state.", "The magnetic orders were compared without spin–orbit coupling, which is strong on Ru, and can change which is lowest.", "r²SCAN can choose the wrong magnetic order, or give one to a crystal that really has none."], "caution": "Some of these results are doubtful; see the notes after them.", "values": {"sites": {"Ca": {"Vzz_1e21_V_per_m2": -0.29, "asymmetry": 0.62, "isotope": "43Ca", "quadrupole_coupling_size_MHz": 0.283, "highest_NQR_line_MHz": 0.058}, "Bi": {"Vzz_1e21_V_per_m2": 17.0, "asymmetry": 0.12, "Vzz_axis": "along c", "isotope": "209Bi", "quadrupole_coupling_size_MHz": 174, "highest_NQR_line_MHz": 28.9}, "Ru": {"Vzz_1e21_V_per_m2": 1.03, "asymmetry": 0.27, "isotope": "101Ru", "quadrupole_coupling_size_MHz": 11.4, "highest_NQR_line_MHz": 3.39}, "O": {"Vzz_1e21_V_per_m2": -7.66, "asymmetry": 0.88, "isotope": "17O", "quadrupole_coupling_size_MHz": 4.74, "highest_NQR_line_MHz": 1.28}}}, "structure": {"cell": {"a": 5.375, "c": 9.853}, "sites": [["Ca", "2b", 0, 0, 0], ["Bi", "2c", "1/3", "2/3", 0.25], ["Ru", "2d", "2/3", "1/3", 0.25], ["O", "12i", 0.0256, 0.3763, 0.6392]], "relaxed_in": "r²SCAN", "starting_structure": "a calculated one from the Alexandria database"}, "ground_state": {"method": "r²SCAN", "program": "dft", "energy_above_hull_meV_per_atom": 30, "magnetic_order": "antiferromagnetic"}, "notes_on_the_results": {"notes": ["By Löwdin's projections, Bi's p orbital along the axis of Vzz holds 0.52 electrons, and the two across it 0.56 each on average. These counts move charge from anions to cations, so they compare only between sites with like neighbours, and to about 0.03 electron. In our tests an imbalance of under 0.2 electron followed the gradient poorly.", "The gradients are those of the magnetic state, whose order, uneven filling of the orbitals or slight distortion can give a site a gradient or an asymmetry that the structure's symmetry forbids. Where it makes a site's atoms differ, the largest is given. Vzz runs from −7.66 to −7.41 at O. An NQR line leaves out the hyperfine field of that order, which would split it.", "Where the asymmetry is near 1, Vzz's sign and axis say little.", "The remaining notes are on the crystal's structure and ground state.", "A non-collinear magnetic order, of which none was calculated, is likely to be lower.", "Without a U, the gap in r²SCAN of a compound with moments on an open d shell can be several times too narrow."]}, "run_times": {"this_property": ["r²SCAN single point with electric field gradients (36 atoms, 90 k-points, spin-polarised, 800 eV cutoff): 98 s on 16 vCPUs (AMD EPYC).", "r²SCAN single point (36 atoms, 90 k-points, spin-polarised): 46 s on 16 vCPUs (AMD EPYC).", "Together these used 38 vCPU-minutes."]}}